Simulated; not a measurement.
{"formula": "Y4CS", "space_group": "P2/m", "property": "vacancy", "of": {"defect": "C vacancy", "charge": 0}, "method": {"name": "r²SCAN supercell, relaxed in a fixed cell", "program": "dft", "known_error": "In 25 pure metals the vacancy's energy was 0.3 eV from the measured one on average and up to 1.1 eV off; no alloy or metallic compound was checked, and of magnetic compounds only two oxides, whose O vacancies were 0.3 and 0.9 eV too high."}, "notes": ["It is in an antiferromagnetic supercell of 48 atoms that repeats every 10.7 Å.", "In the compound the chemical potential of C is at most its element's, and wherever it is lower, the vacancy costs less by as much."], "caution": "The crystal's structure or ground state is in some doubt; see the notes after the results.", "values": {"formation_energy_with_its_atom_put_in_its_element_eV": 1.92, "the_same_with_no_atom_moved_eV": 2.24, "element_as": "graphite (space group P6_3/mmc)", "change_of_net_moment_muB": 0.6}, "structure": {"cell": {"a": 6.391, "b": 3.728, "c": 6.555, "beta": 107.61}, "sites": [["Y", "2m", 0.2398, 0, 0.7692], ["Y", "2n", 0.232, 0.5, 0.2107], ["C", "1a", 0, 0, 0], ["S", "1f", 0, 0.5, 0.5]], "relaxed_in": "r²SCAN", "starting_structure": "a calculated one from the Alexandria database"}, "ground_state": {"method": "r²SCAN", "program": "dft", "energy_above_hull_meV_per_atom": 58, "magnetic_order": "antiferromagnetic"}, "notes_on_the_results": {"notes": ["Relaxing moves the nearest atoms: 6 Y by 0.14 Å outwards on average.", "A learned potential (PET-OMat) gave DFT its first guess, and found no other low minimum by pushing the atoms around this vacancy.", "The remaining notes are on the crystal's structure and ground state.", "Only some starts reach its moments, and DFT often gives such a metal moments that the real one lacks, so this one's may not be real."]}, "run_times": {"this_property": ["The learned potential PET-OMat, relaxations of a supercell with a vacancy (47 atoms, 1 defect position): 25 s on 16 vCPUs (AMD EPYC).", "r²SCAN relaxation in a fixed cell, 2 runs (18 k-points, spin-polarised, 4 steps): 40 s (47 atoms) and 47 s (48 atoms) on 16 vCPUs (AMD EPYC).", "r²SCAN single point, 3 runs (spin-polarised): from 26 s (12 atoms, 512 k-points) to 4.6 min (47 atoms, 128 k-points) on 16 vCPUs (AMD EPYC), summing to 5.7 min.", "r²SCAN single point (12 atoms, 72 k-points, spin-polarised): 52 s on 4 vCPUs (Intel Xeon).", "Together these used 2.1 vCPU-hours.", "Its runs, timed or not, include those on the perfect crystal, but not any shared ones behind its element's energy."]}}